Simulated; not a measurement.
{"series": "Ions by the loss of X from In(NEtMe)X2, in the gas", "what_changes": "the ligand X", "about": "These values are gathered from the members' own records, and the series may have further members that aren't given here. A pair of members is compared in the methods that have both. The methods disagree on it if two put it in opposite orders, each by more than any stated margin, and it's otherwise too close to tell if one is within that margin. Signs are counted likewise. A percentage is null where the mean size is within the margin. Agreement between methods doesn't show that they're right.", "quantities": [{"quantity": "the threshold at 0 K of dissociative attachment, with the electron on what is lost, in eV", "methods_and_checks": ["A threshold is the least energy that an electron has to bring for the parts at rest, with no barrier or resonance calculated, and a negative one means that the step gives out energy. Single points in PySCF, in a triple-zeta basis with diffuse functions (quadruple zeta for CCSD(T)), on ωB97X-D3(BJ) structures, with a shared spin–orbit shift and, unless the value is vertical, zero-point energy. A member may never have been made. Each ion has the lowest form that any start reached. Other isomers weren't searched for, and may lie lower. Thresholds of attachment aren't checked against measurements."], "members": [{"member": "e⁻ + InH2(NEtMe) → InH(NEtMe) + H⁻ (X = H)", "ωB97M-V": 2.31, "PBE0-D3(BJ)": 2.32, "r²SCAN-D4": 2.22, "B2GP-PLYP-D3(BJ)": 2.43, "CCSD(T)": 2.33}, {"member": "e⁻ + InMe2(NEtMe) → InMe(NEtMe) + CH3⁻ (X = Me)", "ωB97M-V": 2.7, "PBE0-D3(BJ)": 2.68, "r²SCAN-D4": 2.53, "B2GP-PLYP-D3(BJ)": 2.69, "CCSD(T)": 2.68}, {"member": "e⁻ + InCl2(NEtMe) → InCl(NEtMe) + Cl⁻ (X = Cl)", "ωB97M-V": 0.16, "PBE0-D3(BJ)": 0.08, "r²SCAN-D4": 0.02, "B2GP-PLYP-D3(BJ)": 0.12, "CCSD(T)": 0.23}], "agreement": {"margin": 0.05, "all methods": {"on_each_member's_sign": {"agree": 2, "disagree": 0, "too_close_to_tell": 1}, "on_each_pair's_order": {"agree": 3, "disagree": 0}}, "PBE0-D3(BJ) against ωB97M-V": {"on_each_member's_sign": {"agree": 3, "disagree": 0}, "on_each_pair's_order": {"agree": 3, "disagree": 0}, "mean_difference": -0.03, "mean_absolute_difference_as_percent_of_the_mean_size": 2.1, "mean_absolute_difference_in_changes_between_members_as_percent_of_their_mean_size": 3.5}, "r²SCAN-D4 against ωB97M-V": {"on_each_member's_sign": {"agree": 2, "disagree": 0, "too_close_to_tell": 1}, "on_each_pair's_order": {"agree": 3, "disagree": 0}, "mean_difference": -0.133, "mean_absolute_difference_as_percent_of_the_mean_size": 7.7, "mean_absolute_difference_in_changes_between_members_as_percent_of_their_mean_size": 3.1}, "B2GP-PLYP-D3(BJ) against ωB97M-V": {"on_each_member's_sign": {"agree": 3, "disagree": 0}, "on_each_pair's_order": {"agree": 3, "disagree": 0}, "mean_difference": 0.0233, "mean_absolute_difference_as_percent_of_the_mean_size": 3.3, "mean_absolute_difference_in_changes_between_members_as_percent_of_their_mean_size": 6.3}, "CCSD(T) against ωB97M-V": {"on_each_member's_sign": {"agree": 3, "disagree": 0}, "on_each_pair's_order": {"agree": 3, "disagree": 0}, "mean_difference": 0.0233, "mean_absolute_difference_as_percent_of_the_mean_size": 2.1, "mean_absolute_difference_in_changes_between_members_as_percent_of_their_mean_size": 3.5}}}, {"quantity": "the threshold at 0 K of dissociative ionisation, in eV", "methods_and_checks": ["A threshold is the least energy that an electron has to bring for the parts at rest, with no barrier or resonance calculated, and a negative one means that the step gives out energy. Single points in PySCF, in a triple-zeta basis with diffuse functions (quadruple zeta for CCSD(T)), on ωB97X-D3(BJ) structures, with a shared spin–orbit shift and, unless the value is vertical, zero-point energy. A member may never have been made. Each ion has the lowest form that any start reached. Other isomers weren't searched for, and may lie lower. The check that follows covers only the members that are marked as within it. On 16 measured thresholds of dissociative ionisation (of halomethanes, three hydrides and three carbonyls), ωB97M-V is off by a mean of 0.25 eV (2.1%), which passes the limit of 3% that was set beforehand, as do its trends."], "members": [{"member": "e⁻ + InH2(NEtMe) → InH(NEtMe)⁺ + H + 2 e⁻ (X = H)", "ωB97M-V": 9.29, "PBE0-D3(BJ)": 9.13, "r²SCAN-D4": 9.2, "B2GP-PLYP-D3(BJ)": 9.13, "CCSD(T)": 9.29}, {"member": "e⁻ + InMe2(NEtMe) → InMe(NEtMe)⁺ + CH3 + 2 e⁻ (X = Me)", "ωB97M-V": 8.64, "PBE0-D3(BJ)": 8.49, "r²SCAN-D4": 8.36, "B2GP-PLYP-D3(BJ)": 8.5, "CCSD(T)": 8.65}, {"member": "e⁻ + InCl2(NEtMe) → InCl(NEtMe)⁺ (rearranged) + Cl + 2 e⁻ (X = Cl)", "note": "InCl(NEtMe)⁺ has 1 new Cl–N contact at a bonding distance (1.75 Å). So this value isn't comparable with an intact ion's. In ωB97M-V the form found of InCl(NEtMe)⁺ lies 1.32 eV above InCl and NEtMe⁺ (rearranged), so it's at best metastable, and a loose complex of those would be lower.", "ωB97M-V": 10.75, "PBE0-D3(BJ)": 10.66, "r²SCAN-D4": 10.86, "B2GP-PLYP-D3(BJ)": 10.58, "CCSD(T)": 10.7}], "agreement": {"margin": 0.05, "all methods": {"on_each_member's_sign": {"agree": 3, "disagree": 0}, "on_each_pair's_order": {"agree": 3, "disagree": 0}}, "PBE0-D3(BJ) against ωB97M-V": {"on_each_member's_sign": {"agree": 3, "disagree": 0}, "on_each_pair's_order": {"agree": 3, "disagree": 0}, "mean_difference": -0.133, "mean_absolute_difference_as_percent_of_the_mean_size": 1.4, "mean_absolute_difference_in_changes_between_members_as_percent_of_their_mean_size": 3.3}, "r²SCAN-D4 against ωB97M-V": {"on_each_member's_sign": {"agree": 3, "disagree": 0}, "on_each_pair's_order": {"agree": 3, "disagree": 0}, "mean_difference": -0.0867, "mean_absolute_difference_as_percent_of_the_mean_size": 1.7, "mean_absolute_difference_in_changes_between_members_as_percent_of_their_mean_size": 18.5}, "B2GP-PLYP-D3(BJ) against ωB97M-V": {"on_each_member's_sign": {"agree": 3, "disagree": 0}, "on_each_pair's_order": {"agree": 3, "disagree": 0}, "mean_difference": -0.157, "mean_absolute_difference_as_percent_of_the_mean_size": 1.6, "mean_absolute_difference_in_changes_between_members_as_percent_of_their_mean_size": 1.4}, "CCSD(T) against ωB97M-V": {"on_each_member's_sign": {"agree": 3, "disagree": 0}, "on_each_pair's_order": {"agree": 3, "disagree": 0}, "mean_difference": -0.0133, "mean_absolute_difference_as_percent_of_the_mean_size": 0.2, "mean_absolute_difference_in_changes_between_members_as_percent_of_their_mean_size": 2.8}}}, {"quantity": "the threshold at 0 K of dissociative attachment, with the electron on what remains, in eV", "methods_and_checks": ["A threshold is the least energy that an electron has to bring for the parts at rest, with no barrier or resonance calculated, and a negative one means that the step gives out energy. Single points in PySCF, in a triple-zeta basis with diffuse functions (quadruple zeta for CCSD(T)), on ωB97X-D3(BJ) structures, with a shared spin–orbit shift and, unless the value is vertical, zero-point energy. A member may never have been made. Each ion has the lowest form that any start reached. Other isomers weren't searched for, and may lie lower. Thresholds of attachment aren't checked against measurements."], "members": [{"member": "e⁻ + InH2(NEtMe) → InH(NEtMe)⁻ + H (X = H)", "ωB97M-V": 1.42, "PBE0-D3(BJ)": 1.32, "r²SCAN-D4": 1.32, "B2GP-PLYP-D3(BJ)": 1.32, "CCSD(T)": 1.36}, {"member": "e⁻ + InMe2(NEtMe) → InMe(NEtMe)⁻ + CH3 (X = Me)", "ωB97M-V": 1.15, "PBE0-D3(BJ)": 1.1, "r²SCAN-D4": 0.88, "B2GP-PLYP-D3(BJ)": 1.06, "CCSD(T)": 1.07}, {"member": "e⁻ + InCl2(NEtMe) → InCl(NEtMe)⁻ + Cl (X = Cl)", "ωB97M-V": 1.24, "PBE0-D3(BJ)": 1.22, "r²SCAN-D4": 1.21, "B2GP-PLYP-D3(BJ)": 1.14, "CCSD(T)": 1.15}], "agreement": {"margin": 0.05, "all methods": {"on_each_member's_sign": {"agree": 3, "disagree": 0}, "on_each_pair's_order": {"agree": 3, "disagree": 0}}, "PBE0-D3(BJ) against ωB97M-V": {"on_each_member's_sign": {"agree": 3, "disagree": 0}, "on_each_pair's_order": {"agree": 3, "disagree": 0}, "mean_difference": -0.0567, "mean_absolute_difference_as_percent_of_the_mean_size": 4.5, "mean_absolute_difference_in_changes_between_members_as_percent_of_their_mean_size": 29.6}, "r²SCAN-D4 against ωB97M-V": {"on_each_member's_sign": {"agree": 3, "disagree": 0}, "on_each_pair's_order": {"agree": 3, "disagree": 0}, "mean_difference": -0.133, "mean_absolute_difference_as_percent_of_the_mean_size": 10.5, "mean_absolute_difference_in_changes_between_members_as_percent_of_their_mean_size": 88.9}, "B2GP-PLYP-D3(BJ) against ωB97M-V": {"on_each_member's_sign": {"agree": 3, "disagree": 0}, "on_each_pair's_order": {"agree": 3, "disagree": 0}, "mean_difference": -0.0967, "mean_absolute_difference_as_percent_of_the_mean_size": 7.6, "mean_absolute_difference_in_changes_between_members_as_percent_of_their_mean_size": 3.7}, "CCSD(T) against ωB97M-V": {"on_each_member's_sign": {"agree": 3, "disagree": 0}, "on_each_pair's_order": {"agree": 3, "disagree": 0}, "mean_difference": -0.0767, "mean_absolute_difference_as_percent_of_the_mean_size": 6.0, "mean_absolute_difference_in_changes_between_members_as_percent_of_their_mean_size": 11.1}}}]}